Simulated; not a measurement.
{"formula": "SrAl4O7", "space_group": "C2/c", "property": "band gap's change with temperature", "method": {"name": "the non-adiabatic theory of Allen, Heine and Cardona, with r²SCAN's electrons and harmonic phonons from displaced atoms in a supercell, and a learned potential's thermal expansion", "program": "VASP 6.6.1, with our DFT code for the Born charges, the electronic permittivity and the expansion's effect on the gap; UPET 0.3.1 for the learned potentials; phonopy 4.13.0 to test the phonons; and our own scripts for the force constants, the longest polar waves, Fröhlich's estimate and the expansion", "known_error": "In our tests on tetrahedral group IV, III–V and II–VI semiconductors, 12 slopes near 300 K were typically 12% off measurement, mostly too gentle, and 15 zero-point shifts 40% off (most against the values in Miglio et al., arXiv:2011.12765), mostly too large in size, but other crystals may err far more: in LiH the method missed nearly all of the gap's measured fall from 0 to 300 K."}, "notes": ["Each shift, and each change of the cell, is from the static crystal, whose atoms are at rest. A band edge's shift is positive upward in energy. The edges' wave vectors are the ground state's, and a real or warm crystal may order its valleys otherwise. Excitons, spin–orbit coupling and the phonons' anharmonicity are left out.", "The thermal expansion is by the quasi-harmonic approximation to first order, in the learned potential PET-OMAD, on a structure that the potential relaxed and DFT didn't. Its strains are put on the cell that is given, and DFT gives their effect on the gap.", "Such potentials' expansions are typically 10 to 20% off measurement, and sometimes far more, and they often err on which axis expands more.", "The phonons were calculated in one supercell, of 96 atoms and with one wave vector for its electrons, and interpolated to a mesh of 10×10×14, with a correction for longer polar waves.", "A broadening of the levels by 20 meV leaves the polar phonons' part of the slope unsure by about 20%, and usually too steep.", "Fröhlich's binding, αħω, is what the field of the polar phonons alone would give a carrier at its band edge, and is only for comparison. Its mass is the square of the mean of √m over directions and over the edge's bands, a polar phonon's energy from the edge.", "The gap at 300 K is the ground state's gap plus the shift, so it has that gap's error.", "The remaining notes are on the crystal's structure and ground state.", "The gap in r²SCAN is typically 20 to 30% too narrow, by our tests."], "caution": "Some of these results are doubtful; see the notes after them.", "values": {"slope_at_300_K_meV_per_K": -1.07, "zero_point_shift_meV": -750, "shift_at_300_K_meV": -930, "change_from_0_to_300_K_meV": -180, "band_gap_at_300_K_in_r²SCAN_eV": 3.54, "by_vibrations_at_a_fixed_lattice": {"slope_at_300_K_meV_per_K": -1.02, "zero_point_shift_meV": -708, "shift_at_300_K_meV": -882}, "by_thermal_expansion": {"slope_at_300_K_meV_per_K": -0.05, "zero_point_shift_meV": -42, "shift_at_300_K_meV": -48}, "valence_edge_at_a_fixed_lattice": {"at": "Γ", "slope_at_300_K_meV_per_K": 0.68, "zero_point_shift_meV": 498, "shift_at_300_K_meV": 617}, "conduction_edge_at_a_fixed_lattice": {"at": "Γ", "slope_at_300_K_meV_per_K": -0.34, "zero_point_shift_meV": -210, "shift_at_300_K_meV": -265}, "frohlich_coupling": {"hole": 7.4, "electron": 2.4}, "frohlich_binding_meV": {"hole": 470, "electron": 151}, "frohlich_mass_m_e": {"hole": 4.4, "electron": 0.44}, "mean_electronic_permittivity": 2.7, "mean_static_permittivity": 7.1, "mean_polar_phonon_meV": 63, "mean_phonon_meV": 57, "rms_displacement_along_one_axis_pm": {"O": {"0 K": 5.6, "300 K": 8.6}, "Al": {"0 K": 4.3, "300 K": 6.9}, "Sr": {"0 K": 4.1, "300 K": 8.4}}, "volume_change_in_a_learned_potential_percent": {"0 K": 0.77, "300 K": 0.94}, "axes_change_at_300_K_in_a_learned_potential_percent": {"a": 0.39, "b": 0.27, "c": 0.33}}, "measured": ["Measured on SrAl4O7 (C2/c): optical gap 5.11 eV (powder, doped with 15% Dy3+, combustion synthesis, UV absorption)."], "structure": {"cell": {"a": 13.059, "b": 9.03, "c": 5.549, "beta": 106.18}, "sites": [["Sr", "4e", 0, 0.1894, 0.25], ["Al", "8f", 0.1215, 0.4402, 0.7654], ["Al", "8f", 0.1685, 0.0867, 0.7942], ["O", "4e", 0, 0.475, 0.25], ["O", "8f", 0.119, 0.0377, 0.045], ["O", "8f", 0.1249, 0.259, 0.6704], ["O", "8f", 0.1903, 0.445, 0.0971]], "relaxed_in": "r²SCAN", "starting_structure": "a measured one from the Crystallography Open Database"}, "ground_state": {"method": "r²SCAN", "program": "our DFT code", "energy_above_hull_meV_per_atom": 13, "band_gap_eV": 4.47, "magnetic_order": "none"}, "notes_on_the_results": {"notes": ["A second learned potential, PET-MAD, gives its own expansion, likewise of a structure that it relaxed, which moves the gap by −40 meV at 0 K and −52 meV at 300 K, with a slope of −0.076 meV/K.", "Halving that mesh moves the shifts at 0 and 300 K by 37 and 3 meV, and the slope by 0.16 meV/K, so they are rough.", "A hole couples so strongly that it may well trap itself, which this theory leaves out.", "In VASP's runs for the vibrations, the gap between the wave vectors of the ground state's edges is 4.48 eV before any shift."]}, "run_times": {"this_property": ["Our DFT code, r²SCAN single point (24 atoms, 32 k-points): 7 s on 4 vCPUs (AMD EPYC 9R45).", "Our DFT code, r²SCAN single point, 7 runs (24 atoms, 135 k-points): 8 to 12 s each on 16 vCPUs (AMD EPYC), summing to 66 s.", "Our DFT code, r²SCAN DFPT permittivity and Born charges with their ground state (24 atoms, 32 k-points, further k-points of its own for the field's response): 13 s on 16 vCPUs (AMD EPYC).", "The learned potential PET-OMAD, relaxation, and quasi-harmonic phonons in supercells (24-atom unit cell): 4.1 min on 16 vCPUs (AMD EPYC).", "Our DFT code, r²SCAN single point with band energies, 7 runs (24 atoms, 32 k-points, bands at 47 k-points): 7 to 10 s each on 16 vCPUs (AMD EPYC), summing to 61 s.", "The learned potential PET-MAD, relaxation, and quasi-harmonic phonons in supercells (24-atom unit cell): 4.1 min on 16 vCPUs (Intel Xeon)."]}}